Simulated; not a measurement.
{"formula": "MoS1.267Te0.733", "space_group": "P6_3/mmc", "property": "random alloy", "of": {"alloy": "Mo(S1-xTex)2", "x": 0.367}, "method": {"name": "r²SCAN+rVV10 on a special quasirandom cell of 90 atoms, at 0 K and without the entropy of mixing; the gap is HSE06's without spin–orbit coupling, self-consistent on one k-point, plus what a dense mesh adds in the end members, and with degenerate band edges averaged", "program": "The DFT code, and icet 4.0 for the arrangement", "known_error": "In our tests on 150 semiconductors to which it gave 1 to 4 eV, HSE06 missed the measured gap by 0.3 eV on average, and was up to about 1 eV too narrow in ionic ones; in 15 alloys, mostly of tetrahedral semiconductors, its bowing was 0.2 eV off on average."}, "notes": ["The distances are means over each shared site's 3 nearest atoms.", "The formation energy is relative to bcc Mo, trigonal Te and orthorhombic S₈.", "Our list of phases has no other structure of this formula, so none was compared.", "Coordinates of k are in the reciprocal axes of the conventional cell."], "values": {"band_gap_eV": 1.37, "band_gap_with_spin_orbit_eV": 1.36, "gap_type": "indirect", "valence_top_at": "Γ", "conduction_bottom_at": "near k = (0.18, 0.18, 0)", "least_direct_gap_eV": 1.79, "gaps_to_the_conduction_edge_at_other_points_eV": {"K": 1.47}, "bowing_at_this_x_eV": 0.11, "end_members_gaps_in_this_structure_eV": {"MoS2": 1.47, "MoTe2": 1.24}, "mixing_energy_meV_per_atom": 27.2, "interaction_parameter_eV_per_shared_site": 0.176, "formation_energy_eV_per_atom": -0.713, "density_g_per_cm3": 5.98, "volume_Å3_per_atom": 21.31, "volume_above_vegards_law_percent": 3.2, "mean_nearest_neighbour_distances_Å": {"Mo–S": 2.41, "Mo–Te": 2.71}}, "structure": {"cell": {"a": 3.292, "c": 13.63}, "sites": [["Mo", "2c", "1/3", "2/3", 0.25], [{"S": 0.633, "Te": 0.367}, "4f", "1/3", "2/3", 0.6288]], "relaxed_in": "r²SCAN+rVV10", "starting_structure": "one between the relaxed MoS2 and MoTe2, both begun in the structure of MoS2, which is a measured one from the Crystallography Open Database"}, "ground_state": {"method": "r²SCAN+rVV10", "program": "dft", "energy_above_hull_meV_per_atom": 27}, "notes_on_the_results": {"notes": ["The structure is the supercell's average, in MoS2's symmetry, and the atoms lie up to 0.43 Å from its sites. A learned potential took the relaxation's first steps, and DFT finished it."]}, "run_times": {"this_property": ["r²SCAN+rVV10 single point, 5 runs (6 atoms): from 6 s (432 k-points) to 21 s (120 k-points) on 4 vCPUs, summing to 68 s.", "r²SCAN+rVV10 relaxation, 5 runs (6 atoms): from 13 s (432 k-points, 4 steps) to 36 s (98 k-points, 10 steps) on 4 vCPUs, summing to 2.0 min.", "r²SCAN+rVV10 relaxation (90 atoms, 2×2×2 k-mesh, 6 steps): 20 min on 16 vCPUs (AMD EPYC).", "r²SCAN+rVV10 single point with band energies, 7 runs (6 atoms): from 4 s (98 k-points, bands at 21 k-points) to 14 s (15 k-points, bands at 4 k-points) on 4 vCPUs, summing to 54 s.", "r²SCAN+rVV10 single point with band energies (90 atoms, 1 k-point, bands at 5 k-points): 3.6 min on 16 vCPUs (AMD EPYC).", "The learned potential PET-MAD, first guess at the structure, which DFT may not use (6 atoms): 13 s on 4 vCPUs (AMD EPYC).", "The learned potential PET-MAD, relaxations of the shaken end members, with the choice of their supercell (90 atoms): 44 s on 4 vCPUs (AMD EPYC).", "HSE06 single point with band energies, 4 runs (6 atoms, bands at 4 k-points): from 20 s (15 k-points) to 60 s (128 k-points) on 16 vCPUs, summing to 3.0 min.", "icet and the learned potential PET-MAD, search for a special quasirandom structure, and its relaxation to start DFT from (90 atoms): 1.7 min on 4 vCPUs (AMD EPYC).", "r²SCAN+rVV10+SOC single point with band energies, 2 runs (6 atoms, 15 k-points, bands at 4 k-points): 30 to 56 s each on 4 vCPUs (Intel Xeon).", "HSE06 single point with unfolded bands (90 atoms, 1 k-point, bands at 3 k-points): 33 min on 16 vCPUs (AMD EPYC).", "Together these used 16 vCPU-hours.", "Its runs, timed or not, include those on its pure end members."]}}